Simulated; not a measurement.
{"formula": "Ca2RhIn", "space_group": "Cm", "property": "optical response and colour of a metal", "method": {"name": "r²SCAN+rVV10", "program": "dft", "known_error": "In our tests on 21 metals, its reflectance near 633 nm missed the measured one by 4 percentage points in the median, but by 19 to 28 in copper, TiN and AuAl₂, and in an earlier test by 38 in VN."}, "notes": ["The spectrum is that of independent particles, without local fields or spin–orbit coupling. The free electrons' damping isn't calculated, but taken as 0.1 eV. The transitions between bands are smeared by 0.1 eV, and their lifetimes, which would smooth peaks and dips, are left out.", "A reflectance is a flat surface's at normal incidence, and the colour is that of its mirror reflection in daylight. They and ε are means over polarisations. The film is free-standing and has that mean ε, and the sunlight is AM1.5G. The sphere is far smaller than the wavelength, and a value for a range is a mean over photon energy. The dip is the lowest clear local minimum from 390 to 750 nm, and its place is only rough.", "The lowest plasmon is taken as the first energy at which ε₁ rises through zero with an ε₂ under 2, or under 5 if that zero is sharp. The strongest peak of energy loss can lie far higher. Over 8 eV ε₁ often grazes zero, so the plasmon can be many eV wide, and another zero could have counted. Its energy hasn't been tested against measurement."], "caution": "The crystal's structure or ground state is in some doubt; see the notes after the results.", "values": {"unscreened_plasma_energy_of_free_electrons_eV": 3.73, "least_unscreened_plasma_energy_over_polarisations_eV": 2.45, "polarisation_of_plasmon_and_onset": "in the direction in which the crystal conducts best", "lowest_plasmon_eV": 10.55, "interband_onset_eV": null, "reflectance_percent": {"450 nm": 45, "550 nm": 48, "633 nm": 51, "650 nm": 50}, "permittivity_at_633_nm": {"ε1": -1.2, "ε2": 15}, "dip_in_reflectance": {"wavelength_nm": 400, "reflectance_percent": 41}, "interband_ε2": {"0.5 eV": 55, "0.75 eV": 30, "1 eV": 20, "1.25 eV": 13, "1.5 eV": 12, "2 eV": 14, "3 eV": 8.1, "5 eV": 4.4}, "plasmonic_quality_−ε1/ε2_at_633_nm": 0.08, "colour_CIELAB": {"L*": 75, "a*": 1, "b*": 4, "C*": 4}, "sunlight_absorbed_by_an_opaque_piece_percent": 46, "daylight_through_a_10_nm_film_percent": 35, "width_of_hyperbolic_range_eV": 0.0, "absorption_of_a_small_sphere_in_water_um2_per_um3": {"400 to 700 nm": 24, "700 to 1350 nm": 8.9}, "mean_interband_ε2_from_800_to_2500_nm": 23}, "structure": {"cell": {"a": 8.992, "b": 4.189, "c": 6.2, "beta": 115.72}, "sites": [["Ca", "2a", 0, 0, 0], ["Ca", "2a", 0.1786, 0, 0.609], ["Rh", "2a", 0.4682, 0, 0.2935], ["In", "2a", 0.7811, 0, 0.304]], "relaxed_in": "r²SCAN+rVV10", "starting_structure": "a guess, made by putting other elements into a known structure and scaling its cell"}, "ground_state": {"method": "r²SCAN+rVV10", "program": "dft", "energy_above_hull_meV_per_atom": 154, "magnetic_order": "none"}, "notes_on_the_results": {"notes": ["The free electrons' plasma energy is 3.73 eV (4.5 along a, 4.0 along b and 2.5 perpendicular to the ab plane). The plasmon is given for light polarised in the direction in which the crystal conducts best. That polarisation's ε₁ first rises through zero at 2.85 eV, but with an ε₂ of 7.8 that is too damped to count as a plasmon. The lowest zero that is sharp, or has little loss, is the plasmon at 10.55 eV.", "Up to 8 eV, the mean ε₂ of the transitions between bands has a local peak of 57 at 0.4 eV. For light polarised in the direction in which the crystal conducts best, the ε₂ of the transitions between bands is already over 1 at 0.3 eV, the lowest energy that is looked at, so no onset is given. A clear window, in which it stays under 1 just above the plasmon, is looked for only where the plasmon lies under 5 eV.", "At 633 nm, by axis, ε is −3.4 + 16i along b, −3.4 + 13i at 4° from a and 3.3 + 14i nearly perpendicular to the ab plane. Depending on the polarisation, the reflectance runs from 44 to 55%, a contrast of 11 points.", "The absorption of a small sphere of it in water has no strong, clear peak between 0.5 and 5 eV, but rises to 92 μm² per μm³ by 5 eV. The sphere's plasmon needs ε₁ near −3.5 and a small ε₂.", "From 1.23 eV to 2.46 eV, ε₁ is negative for one polarisation and positive for another, and that is the widest of several such stretches. But to count as hyperbolic it has to be larger in size than ε₂ in both, and no such range is 0.05 eV wide. Within that stretch it comes nearest at 1.52 eV, where ε is −3.9 + 9.1i at 9° from a and 4.9 + 12i nearly perpendicular to the ab plane.", "The remaining notes are on the crystal's structure and ground state.", "The crystal's relaxation moved far from the starting structure.", "The crystal's strongest bonds, judged by their lengths, formed layers before its relaxation, and now form a three-dimensional network."]}, "run_times": {"this_property": ["r²SCAN+rVV10 single point with independent-particle optics (4 atoms, 576 k-points, 288-point k-mesh for the optics, 71 bands, k·p interpolation between the k-points): 64 s on 4 vCPUs (AMD EPYC)."]}}